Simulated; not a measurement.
{"formula": "Ni5SbTe2", "space_group": "I4/mmm", "property": "relaxed structure and formation energy", "method": {"name": "r²SCAN+rVV10", "program": "dft", "known_error": "On layered crystals in our tests, it missed measured formation enthalpies by 0.08 eV per atom and volumes by 1.9% on average. Its competing phases and elements may have used any of our builds. Put on one zero, their energies agreed within 0.13 meV per atom in nine of ten, but about one magnetic run in fifty ended in another state."}, "notes": ["A learned potential took the relaxation's first steps, and DFT finished it. No distortion of lower symmetry was looked for, except any that an order of spins or orbitals brings, so the crystal may be unstable against one.", "The values with spin–orbit coupling rest on a further run, with no atom moved. All the others leave it out.", "The hull is built from a list of measured and predicted phases of these elements, in the same method. Most of those were relaxed by a learned potential and then loosely by DFT, which in a few left the potential's cell as it was.", "In our tests the cohesive energies of 22 transition metals missed by 0.4 eV per atom on average, and a compound carries its elements' errors in proportion.", "The states at the Fermi level are averaged over about 0.1 eV.", "A label such as Ni1 counts that element's sites, in the structure's order.", "The formation energy is relative to ferromagnetic fcc Ni, rhombohedral Sb and trigonal Te.", "Our list of phases has no other structure of this formula, so none was compared."], "structure": {"cell": {"a": 3.775, "c": 18.958}, "sites": [["Ni", "2a", 0, 0, 0], ["Ni", "8g", 0, 0.5, 0.0918], ["Sb", "2b", 0, 0, 0.5], ["Te", "4e", 0, 0, 0.177]], "relaxed_in": "r²SCAN+rVV10", "before_relaxation": {"source": "a calculated one from the Alexandria database", "space_group": "I4/mmm", "cell": {"a": 3.822, "c": 19.216}, "sites": [["Ni", "2a", 0, 0, 0], ["Ni", "8g", 0, 0.5, 0.0925], ["Sb", "2b", 0, 0, 0.5], ["Te", "4e", 0, 0, 0.1771]]}}, "values": {"formation_energy_eV_per_atom": -0.193, "energy_above_hull_meV_per_atom": 0, "cohesive_energy_eV_per_atom": 4.24, "band_gap_eV": 0.0, "states_at_fermi_level_per_eV_per_atom": 0.63, "unenhanced_sommerfeld_coefficient_mJ_per_K2_per_mol_of_atoms": 1.5, "density_g_per_cm3": 8.24, "volume_Å3_per_atom": 16.89, "magnetic_order": "none", "formation_energy_with_spin_orbit_eV_per_atom": -0.187, "band_gap_with_spin_orbit_eV": 0.0, "states_at_fermi_level_with_spin_orbit_per_eV_per_atom": 0.65, "dimensions_of_bonding": 2, "is_polar": false, "nearest_neighbours_Å": {"Ni–Te": 2.48, "Ni–Ni": 2.57, "Ni–Sb": 2.57}, "neighbours": {"Ni1": "8 Ni at 2.57 Å and 4 Sb at 2.67 Å [cuboctahedron]", "Ni2": "2 Te at 2.48 Å, 6 Ni (2 at 2.57 and 4 at 2.67 Å) and 2 Sb at 2.57 Å", "Sb": "12 Ni (8 at 2.57 and 4 at 2.67 Å) [cuboctahedron]", "Te": "4 Ni at 2.48 Å"}, "shortest_distances_of_other_pairs_Å": {"Sb–Sb": 3.78}, "lowest_mixture_of_other_formulas": [{"formula": "Ni2SbTe2", "space_group": "P6_3/mmc", "share_of_atoms": 0.625, "formation_energy_eV_per_atom": -0.285, "structure_is_from": "the Materials Project"}, {"formula": "Ni", "share_of_atoms": 0.375}], "energy_above_that_mixture_meV_per_atom": -14}, "notes_on_the_results": {"notes": ["The strongest bonds, judged by their lengths, form layers, and the shortest contact between those is Te–Te at 3.85 Å.", "The relaxed crystal is itself among the listed phases, one from Alexandria.", "No lower state came from starting with parallel or opposed spins."]}, "run_times": {"relaxation_and_ground_state": ["The learned potential PET-OMat, first guess at the structure, which DFT may not use (8 atoms): 12 s on 4 vCPUs (AMD EPYC).", "r²SCAN+rVV10 single point, 8 runs (8 atoms): from 9 s (256 k-points, light settings) to 22 s (256 k-points, spin-polarised, light settings) on 4 vCPUs (AMD EPYC), summing to 2.1 min.", "r²SCAN+rVV10 single point, 2 runs (16 atoms, 128 k-points, spin-polarised, light settings): 13 to 16 s each on 16 vCPUs (AMD EPYC).", "r²SCAN+rVV10 relaxation, 2 runs (8 atoms): 12 s (288 k-points, 7 steps) and 13 s (675 k-points, 6 steps) on 16 vCPUs (AMD EPYC).", "r²SCAN+rVV10 single point with band energies (8 atoms, 512 k-points, bands at 157 k-points): 9 s on 16 vCPUs (AMD EPYC).", "r²SCAN+rVV10 single point with density of states (8 atoms, 144 k-points, 1,152-point k-mesh for the density of states): 22 s on 4 vCPUs (AMD EPYC).", "r²SCAN+rVV10+SOC single point with density of states (8 atoms, 144 k-points, 1,152-point k-mesh for the density of states): 20 s on 16 vCPUs (AMD EPYC).", "Together these used 33 vCPU-minutes."]}}